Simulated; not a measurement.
{"subject": "Diffusion of one Nb adatom on Rh(110)", "series": ["Adatoms on Rh(110), in which the adatom changes", "Nb adatoms on metals' fcc (110) faces, in which the substrate's metal changes"], "substrate": "The cell has Rh₈₄ and one adatom, in 10.69 × 11.34 Å at 90°, and is 23.5 Å high. It was cut from the fcc crystal (a = 3.780 Å in PBEsol), with close-packed rows along x, and its lowest 36 atoms are held. The clean slab was relaxed in each semilocal method, also from one random shake, which found nothing lower by over 0.02 eV. No other reconstruction was tried, whatever the real face does.", "method": {"PBEsol": "Plane-wave PAW in the DFT code, with a cutoff of 420 eV (the middle of a smooth one), 3 × 3 k-points centred on Γ, Gaussian smearing of 0.15 eV extrapolated to zero, and a dipole correction. Sites and saddles were run without spin, unless a test of each found a lower magnetic state. Each site and saddle is converged to 0.03 eV/Å on DFT's own forces, and each saddle's DFT curvature along its path is negative or nearly zero, unless a doubt says otherwise. Forces had an SCF tolerance of 1e-6 eV an atom, which is looser than the default. Each energy had the default, and the program's search for lower electronic states. In a magnetic slab that search keeps the order of the slab's moments.", "r²SCAN+rVV10": "Converged in the same way at its own lattice constant (+0.2%), with a cutoff of 450 eV. Its points began at PBEsol's, and it had no search of its own for other sites or paths.", "RPBE": "Converged in the same way at its own lattice constant (+1.9%), with a cutoff of 420 eV. Its points began at PBEsol's, and it had no search of its own for other sites or paths.", "search": "The learned potential PET-MAD-S v1.6.0 and then PET-OMAD-S v1.0.0, corrected to this case's 25 PBEsol points, proposed the structures. From 7 unlike places it found 2 sites and traced 4 paths between sites, and 2 exchanges with one surface atom, of which DFT followed the lowest if it came within about 0.6 eV of the hops. Every energy here is DFT's, but which sites a saddle joins, and the stability of each point in other directions, rest on that corrected potential.", "left_out": "The energies have no zero-point or thermal part, and no spin–orbit coupling. The cell is neutral, and the surface has no defects but those named."}, "known_errors": ["Against 87 measured barriers on flat faces, mostly of metals, r²SCAN+rVV10's median error is 26% (0.08 eV), more often too high than too low, which misses our mark of 20%. Between cases that share an adatom or a substrate and differ by over 0.1 eV, it has the right order in 169 of 186 pairs, with a mean error of 47% of the mean difference. The measurements have errors too, and those of different laboratories sometimes differ severalfold. On the 67 that all three have, the median errors are 25% in r²SCAN+rVV10, 26% in PBEsol and 19% in RPBE.", "Against 26 measured adsorption energies of metal atoms, nearly all on metals, r²SCAN+rVV10's median error is 26% (0.53 eV; always guessing the measured median gives 15%), and it binds too strongly in 21. That misses our mark of 10%.", "A harder search from other starts, begun on another potential, was made for 24 random cases of this sort. It changed none of 31 barriers by over 0.03 eV, and 2 more had a value in only one of the searches. Rearranged structures are only met by chance, and it met one over 0.1 eV below the usual search's lowest in 1 of those cases. In one its lowest site was 1.6 eV (20%) higher.", "In 15 random cases on flat metals, two more layers with a finer k-mesh and more vacuum changed barriers by a mean of 0.01 eV (2% of their mean size) and at most 0.03 eV, and adsorption energies by a mean of 0.04 eV (1% or less of their mean size) and at most 0.14 eV. In 1 case the larger cell gave no barrier. In one more the two cells' lowest sites were unlike structures, 2.8 eV apart.", "In 11 random cases on flat metals, a wider cell changed barriers by a mean of 0.01 eV (3% of their mean size) and at most 0.07 eV, and adsorption energies by a mean of 0.04 eV (1% of their mean size) and at most 0.11 eV. In one more the two cells' lowest sites were unlike structures, 1.1 eV apart."], "meanings": "An adsorption energy is from the clean slab and the free atom, and is negative where the atom binds. A barrier for hopping is the highest saddle on the lowest route that was found from the adatom's lowest site to a copy of it, less that site's energy. A structure counts as rearranged, and not as a site, if an atom of the slab has left its place, or if the adatom lies over 2 Å below where it would touch the slab from above (by covalent radii). In an exchange the adatom takes a surface atom's place, and that atom becomes the adatom. Its barrier also counts from the lowest site.", "doubts": ["Some of these results are doubtful; see the notes after them."], "energies_eV": {"barrier for hopping, in the easiest direction": {"PBEsol": 0.303, "r²SCAN+rVV10": 0.256, "RPBE": 0.259}, "barrier for hopping, in any other direction": {"PBEsol": 1.865, "r²SCAN+rVV10": 1.778, "RPBE": 1.634}, "barrier for exchange with a surface atom": {"PBEsol": 0.375, "r²SCAN+rVV10": 0.271, "RPBE": 0.277}, "adsorption energy": {"PBEsol": -8.324, "r²SCAN+rVV10": -7.359, "RPBE": -6.902}, "adsorption energy in the rearranged structure": {"PBEsol": -8.883}}, "agreement_between_methods": ["The barrier for hopping spans 0.047 eV among these 3 methods, or 17% of their mean size.", "The adsorption energy spans 1.422 eV among these 3 methods, or 19% of their mean size.", "Of the easiest hop and exchange, the easiest hop is lower in PBEsol, while the two lie within 0.02 eV in r²SCAN+rVV10 and RPBE.", "They agree on the sign of each energy that more than one of them gives."], "rates_per_second": {"about": "At 25, 100, 250 and 400 °C, for crossing one copy of that saddle from the site that its barrier counts from, by transition-state theory with no tunnelling or recrossing. Every method takes PBEsol's prefactors, which treat the adatom alone, on a held slab, as a quantum harmonic oscillator. The prefactors haven't been checked against measurements, and an error of 0.1 eV in a barrier changes a rate 49-fold at 25 °C and 5.6-fold at 400 °C.", "hopping, in the easiest direction": {"prefactor": "1.7e12, 1.7e12, 1.7e12, 1.7e12 (from vibrations of 2.3, 3.5 and 6.5 THz at the site, and 5.2 and 5.7 THz across the saddle)", "PBEsol": "1.3e7, 1.4e8, 2.1e9, 9.3e9", "r²SCAN+rVV10": "8.1e7, 6.0e8, 5.9e9, 2.1e10", "RPBE": "7.2e7, 5.5e8, 5.5e9, 2.0e10", "fastest_over_slowest": "6.2, 4.3, 2.8, 2.2"}, "hopping, in any other direction": {"prefactor": "1.2e12, 1.3e12, 1.3e12, 1.3e12 (from vibrations of 2.3, 3.5 and 6.5 THz at the site, and 5.3 and 7.5 THz across the saddle)", "PBEsol": "3.7e-20, 8.1e-14, 1.4e-6, 1.4e-2", "r²SCAN+rVV10": "1.1e-18, 1.2e-12, 9.4e-6, 6.2e-2", "RPBE": "3.0e-16, 1.1e-10, 2.3e-4, 7.4e-1", "fastest_over_slowest": "8.0e3, 1.3e3, 1.7e2, 54"}, "exchange with a surface atom": {"prefactor": "1.7e12, 1.7e12, 1.7e12, 1.7e12 (assumed to be that for hopping in the easiest direction, so these rates may be tenfold off or more)", "PBEsol": "7.9e5, 1.5e7, 4.2e8, 2.7e9", "r²SCAN+rVV10": "4.5e7, 3.8e8, 4.2e9, 1.6e10", "RPBE": "3.6e7, 3.1e8, 3.7e9, 1.4e10", "fastest_over_slowest": "57, 25, 10, 6"}}, "routes_in_PBEsol": {"barrier for hopping, in the easiest direction": "The route runs along the close-packed rows. On the corrected potential the route has 2 moves, of 1.4 and 1.3 Å, and advances by (2.7, 0.0) Å.", "barrier for hopping, in any other direction": "The route runs across the close-packed rows. On the corrected potential the route has 1 move, of 3.8 Å, and advances by (0.0, 3.8) Å.", "barrier for exchange with a surface atom": "On the corrected potential the Rh atom that is pushed out ends 4.4 Å from where the adatom was, across the close-packed rows."}, "sites_and_saddles_in_PBEsol": {"lowest site": {"place": "a hollow of the trough", "nearest_neighbours_A": "1 Rh at 2.45, 1 Rh at 2.51, 1 Rh at 2.52, 1 Rh at 2.53, 1 Rh at 2.54", "height_over_the_clean_slab's_outermost_atom_A": 1.18, "most_displaced_atom_of_the_slab": "Rh, by 0.11 Å", "adatom's_Bader_charge_e": 1.05, "adatom's_Hirshfeld_moment_muB": 0.0, "change_in_the_work_function_eV": -0.35, "atoms_around_the_adatom_A": "Nb 0.00 0.00 0.00; Rh -0.02 0.00 -2.45; Rh 1.33 1.83 -1.09; Rh 1.33 -1.83 -1.09; Rh -1.37 1.83 -1.10; Rh -1.37 -1.83 -1.10; Rh 2.67 0.00 -2.37; Rh -2.70 0.00 -2.37"}, "saddle of the hop in the easiest direction": {"energy_over_the_lowest_site_eV": 0.303, "place": "0.5 Å from a long bridge, in the trough", "nearest_neighbours_A": "2 Rh at 2.33, 1 Rh at 2.43", "height_over_the_clean_slab's_outermost_atom_A": 1.02, "most_displaced_atom_of_the_slab": "Rh, by 0.23 Å", "adatom's_Bader_charge_e": 1.06, "adatom's_Hirshfeld_moment_muB": 0.0, "change_in_the_work_function_eV": -0.34, "adatom's_rough_share_of_the_motion_along_the_path": 0.76, "atoms_around_the_adatom_A": "Nb 0.00 0.00 0.00; Rh -0.52 -2.08 -0.91; Rh -0.52 2.09 -0.91; Rh 0.90 0.00 -2.26; Rh -1.82 0.00 -2.13; Rh 2.16 -1.87 -0.96; Rh 2.17 1.87 -0.96; Rh -3.20 -1.92 -0.98; Rh -3.20 1.93 -0.98; Rh -0.50 -1.90 -3.59; Rh -0.50 1.90 -3.59; Rh 3.52 0.00 -2.18"}, "saddle of the hop in another direction": {"energy_over_the_lowest_site_eV": 1.865, "place": "a short bridge, on a row", "nearest_neighbours_A": "2 Rh at 2.20", "height_over_the_clean_slab's_outermost_atom_A": 1.68, "most_displaced_atom_of_the_slab": "Rh, by 0.15 Å", "adatom's_Bader_charge_e": 0.88, "adatom's_Hirshfeld_moment_muB": 0.0, "change_in_the_work_function_eV": -0.7, "adatom's_rough_share_of_the_motion_along_the_path": 0.95, "atoms_around_the_adatom_A": "Nb 0.00 0.00 0.00; Rh 1.47 0.00 -1.63; Rh -1.47 0.00 -1.63; Rh 0.00 -1.87 -2.86; Rh 0.00 1.87 -2.86; Rh -1.33 -3.78 -1.67; Rh 1.33 -3.78 -1.67; Rh -1.33 3.78 -1.67; Rh 1.33 3.78 -1.67; Rh 2.69 -1.91 -2.88; Rh -2.69 -1.91 -2.88; Rh -2.69 1.91 -2.88; Rh 2.69 1.91 -2.88; Rh -4.05 0.00 -1.68; Rh 4.05 0.00 -1.68"}, "saddle of the exchange": {"energy_over_the_lowest_site_eV": 0.375, "nearest_neighbours_A": "1 Rh at 2.28, 1 Rh at 2.46, 2 Rh at 2.47", "height_over_the_clean_slab's_outermost_atom_A": 0.8, "most_displaced_atom_of_the_slab": "Rh, by 0.90 Å", "adatom's_Bader_charge_e": 1.1, "adatom's_Hirshfeld_moment_muB": 0.0, "change_in_the_work_function_eV": -0.18, "adatom's_rough_share_of_the_motion_along_the_path": 0.25, "atoms_around_the_adatom_A": "Nb 0.00 0.00 0.00; Rh 0.00 -2.26 -0.29; Rh 0.00 2.35 -0.73; Rh -1.37 0.36 -2.02; Rh 1.37 0.36 -2.02; Rh -2.63 -1.54 -0.76; Rh 2.63 -1.54 -0.76; Rh -2.67 2.26 -0.77; Rh 2.68 2.26 -0.77; Rh 0.00 -1.53 -3.33; Rh 0.00 2.27 -3.38"}, "end of the exchange": {"nearest_neighbours_A": "1 Rh at 2.44, 1 Rh at 2.56, 1 Rh at 2.63, 1 Rh at 2.65, 1 Rh at 2.67, 1 Rh at 2.68, 1 Rh at 2.69, 1 Rh at 2.76", "height_over_the_clean_slab's_outermost_atom_A": 0.11, "most_displaced_atom_of_the_slab": "Rh, by 2.54 Å, with its neighbours 1 Nb at 2.44, 1 Rh at 2.55, 1 Rh at 2.62, 1 Rh at 2.64 Å", "place": "in the place of the atom that it pushed out", "adatom's_Bader_charge_e": 1.27, "adatom's_Hirshfeld_moment_muB": 0.0, "change_in_the_work_function_eV": -0.14, "atoms_around_the_adatom_A": "Nb 0.00 0.00 0.00; Rh 1.26 -1.72 1.19; Rh -1.32 -1.78 -1.28; Rh 1.36 -1.79 -1.36; Rh 0.02 0.09 -2.65; Rh 1.35 1.94 -1.25; Rh -2.67 0.08 -0.09; Rh -1.32 1.96 -1.28; Rh 2.76 0.05 -0.07; Rh 0.03 -3.66 -0.06; Rh -2.65 0.09 -2.67; Rh 2.70 0.09 -2.68; Rh 0.02 3.87 -0.10"}, "other site 1": {"energy_over_the_lowest_site_eV": 0.275, "place": "a long bridge, in the trough", "nearest_neighbours_A": "2 Rh at 2.32, 1 Rh at 2.48, 1 Rh at 2.51", "height_over_the_clean_slab's_outermost_atom_A": 0.92, "most_displaced_atom_of_the_slab": "Rh, by 0.33 Å", "adatom's_Bader_charge_e": 1.06, "adatom's_Hirshfeld_moment_muB": 0.0, "change_in_the_work_function_eV": -0.29, "atoms_around_the_adatom_A": "Nb 0.00 0.00 0.00; Rh -0.05 2.18 -0.78; Rh -0.05 -2.19 -0.78; Rh 1.32 0.00 -2.10; Rh -1.40 0.00 -2.08; Rh 2.62 1.91 -0.88; Rh 2.62 -1.91 -0.88; Rh -2.73 1.91 -0.88; Rh -2.73 -1.92 -0.88; Rh -0.05 1.90 -3.49; Rh -0.05 -1.90 -3.49"}}, "clean_surface": {"work_function_eV": {"PBEsol": 4.78, "r²SCAN+rVV10": 4.71, "RPBE": 4.5}, "top_layer's_d_band_centre_from_the_Fermi_level_eV": {"PBEsol": {"Rh": -1.75}}, "largest_Hirshfeld_moment_of_an_atom_muB": {"PBEsol": 0.0, "r²SCAN+rVV10": 0.97, "RPBE": 0.0}}, "free_atom": {"moment_muB": {"PBEsol": 5.0, "r²SCAN+rVV10": 5.0, "RPBE": 5.0}, "has_fractional_occupations_in": ["PBEsol"]}, "notes_on_the_results": {"doubts": ["The search met a structure in which the atom has gone beneath the surface, or displaced or reacted with its atoms, and which is 0.56 eV lower in PBEsol. So any barriers are those of a metastable adatom. In PBEsol that structure is the exchange's end.", "The clean slab is magnetic in r²SCAN+rVV10 (up to 0.97 μB on an atom), but not in PBEsol and RPBE. That magnetism may be an error of the functional, which its values then carry."]}, "run_times": ["r²SCAN+rVV10 relaxation of a bulk metal in the DFT code (1 atoms): 9 s on 8 vCPUs (AMD EPYC).", "r²SCAN+rVV10 relaxation of a clean slab (84 atoms): 2,043 s on 16 vCPUs (AMD EPYC).", "PBEsol relaxation of a bulk metal in the DFT code (1 atoms): 8 s on 8 vCPUs (AMD EPYC).", "PBEsol relaxation of a clean slab, 2 runs (84 atoms): 88 to 456 s each on 16 vCPUs (AMD EPYC).", "search for sites and paths on the learned potential PET-MAD-S v1.6.0 (85 atoms): 196 s on 8 vCPUs (AMD EPYC).", "PBEsol single points that steer the search in the DFT code, 4 runs (85 atoms): 16 to 35 s each on one H100.", "search for sites and paths on the learned potential PET-OMAD-S v1.0.0, corrected to the DFT points so far, 3 runs (85 atoms): 183 to 273 s each on 8 vCPUs (AMD EPYC, Intel Xeon).", "PBEsol points that settle a minimum, and its search for lower states, in the DFT code, 3 runs (85 atoms): 45 to 52 s each on one H100.", "PBEsol points that settle a saddle, and its search for lower states, in the DFT code, 4 runs (85 atoms): 35 to 49 s each on one H100.", "PBEsol single point of a clean slab, with the search for lower states, in the DFT code (84 atoms): 378 s on 16 vCPUs (AMD EPYC).", "PBEsol states of a free atom in the DFT code (1 atoms): 28 s on 8 vCPUs (AMD EPYC).", "PBEsol single points for the adatom's vibrations in the DFT code, 3 runs (85 atoms): 23 to 36 s each on one H100.", "r²SCAN+rVV10 single point of a clean slab, with the search for lower states, in the DFT code (84 atoms): 506 s on 16 vCPUs (AMD EPYC).", "r²SCAN+rVV10 states of a free atom in the DFT code (1 atoms): 89 s on 8 vCPUs (AMD EPYC).", "r²SCAN+rVV10 points that settle a minimum, and its search for lower states, in the DFT code, 2 runs (85 atoms): 50 to 55 s each on one H100.", "r²SCAN+rVV10 points that settle a saddle, and its search for lower states, in the DFT code, 4 runs (85 atoms): 61 to 101 s each on one H100.", "RPBE relaxation of a bulk metal in the DFT code (1 atoms): 8 s on 8 vCPUs (AMD EPYC).", "RPBE relaxation of a clean slab, 2 runs (84 atoms): 84 to 387 s each on 16 vCPUs (AMD EPYC).", "RPBE single point of a clean slab, with the search for lower states, in the DFT code (84 atoms): 395 s on 16 vCPUs (AMD EPYC).", "RPBE states of a free atom in the DFT code (1 atoms): 17 s on 8 vCPUs (AMD EPYC).", "RPBE points that settle a minimum, and its search for lower states, in the DFT code, 2 runs (85 atoms): 45 to 49 s each on one H100.", "RPBE points that settle a saddle, and its search for lower states, in the DFT code, 4 runs (85 atoms): 40 to 49 s each on one H100."]}